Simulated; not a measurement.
{"formula": "Ba3Te2O9", "space_group": "P6_3/mmc", "property": "point defect", "of": {"defect": "As on Te's site"}, "method": {"name": "r²SCAN supercell at one k-point, searched from several starting structures in PBEsol, relaxed in VASP, given its energies by single points in our DFT code, corrected for its size, and set against HSE06's band edges", "program": "VASP 6.6.1 for the supercells' structures, with our DFT code for their energies, our DFT code for the band edges and the permittivity, and pydefect 0.10.1 for the correction", "known_error": "Twenty-four acceptors' levels were 0.26 eV from measured ones on average, and mostly too deep, and localised holes were up to 0.8 eV too deep; formation energies were 0.5 eV off for Schottky and Frenkel pairs, nearly all in halides, and a like calculation of neutral oxygen vacancies was 0.8 eV off. All those tests but the oxygen vacancies' had VASP's energies for the supercells, and not our DFT code's. The cells weren't relaxed again in our DFT code, which would usually change the energies only slightly. A capture's relaxation and emission peak are more sensitive to that."}, "notes": ["Charges from +1 to −1 were calculated, in a supercell of 84 atoms whose images lie 10.2 Å apart. There, at one mean-value k-point, away from Γ, VASP relaxed seven defect structures with PBEsol, and then, with r²SCAN, the best at each charge that the defect held. A relaxation stops, often at its first step in the second functional, once it is predicted to gain under 4 meV more in the first or 8 meV in the second, and that gain is counted. One that runs out of steps may have up to 50 meV left. The size correction (after Kumagai and Oba) uses a static permittivity of 15.2 to 17.3 by axis.", "Each charge's spin was chosen in PBEsol, at a k-point that splits degenerate levels, so a higher one may be the true one. Only the nearest neighbours are listed, so longer bonds may be left out. HSE06 often makes so wide a gap too narrow, by a few tenths of an eV or, in the widest, by over 2 eV, so levels may lie further from one edge or both than is given, and one just inside the true gap may be missed. The edges' error also passes into the formation energies of charged states, and of those with a shallow or localised carrier.", "The remaining notes are on the crystal's structure and ground state.", "The gap in r²SCAN is typically 20 to 30% too narrow, by our tests."], "caution": "Some of these results are doubtful; see the notes after them.", "values": {"host_band_gap_eV": 4.49, "stable_charges": [0, -1], "further_charges_may_be_stable": true, "transition_levels": [{"charges": "0/-1", "above_valence_band_eV": 1.52, "below_conduction_band_eV": 2.97, "kind": "hole localised at the defect"}], "formation_energy_with_fermi_level_at_valence_band_top_eV": {"0": 2.56, "-1": 4.08}, "formation_energy_with_fermi_level_in_mid_gap_eV": 1.83, "growth_for_these_energies": {"favours_the_defect": "most", "chemical_potentials_from_elements_at_0_K_eV": {"As": -3.44, "Te": -1.57}, "in_equilibrium_with": ["O₂ gas at 1000 K and 1 bar", "solid Ba₃(AsO₄)₂ from the Materials Project"]}, "unpaired_electrons": {"0": 1, "-1": 0}, "capture_of_a_carrier": {"charge_before": 0, "captures": "electron", "zero_phonon_line_eV": 2.97, "relaxation_energy_eV": 1.3, "mean_phonon_energy_meV": 50, "huang_rhys_factor": 26.0, "classical_barrier_to_nonradiative_capture_eV": 0.54, "emission_peak_if_radiative_eV": 1.67, "emission_width_at_300_K_eV": 0.69}}, "structure": {"cell": {"a": 5.88, "c": 14.359}, "sites": [["Ba", "2c", "1/3", "2/3", 0.25], ["Ba", "4f", "1/3", "2/3", 0.5608], ["Te", "4e", 0, 0, 0.1495], ["O", "6h", 0.8572, 0.7144, 0.25], ["O", "12k", 0.1634, 0.3268, 0.0911]], "relaxed_in": "r²SCAN", "starting_structure": "a measured one from the Crystallography Open Database"}, "ground_state": {"method": "r²SCAN", "program": "our DFT code", "energy_above_hull_meV_per_atom": 0, "magnetic_order": "none"}, "notes_on_the_results": {"notes": ["Aligned by the mean electrostatic potential, HSE06's valence-band top lies 0.84 eV below r²SCAN's, and its conduction-band bottom 0.31 eV above r²SCAN's, whose gap is 3.34 eV with the supercell's settings. These values leave out spin–orbit coupling, which hardly changes the ground state's gap. Unless it is said below, a deep level stays put while those edges move, so its depth changes by that edge's shift.", "The formation energies and levels are from single points in our DFT code with r²SCAN, at the same k-point, on the structures that VASP relaxed: the perfect cell's and the defect's at charges of +1, 0 and −1, and also as the trapped hole distorts it. The elements' energies are our DFT code's too, as the chemical potentials are. The structures, the spins, the orbitals that decide which states count and the relaxation that follows a capture are VASP's. So are r²SCAN's own gap and band edges above, and the energy by which the perfect crystal traps a carrier, which therefore compares only roughly with the energies here.", "At the level (0/−1) the hole is localised on a pair of O that were 2.73 Å apart. Its energy is taken from the orbital that it empties, in the distorted cell with that orbital filled, since r²SCAN would spread it out, and moves with the valence-band top from r²SCAN to HSE06.", "At a charge of −1, it has 6 O at 1.75 to 2.06 Å, where Te had 6 O at 1.86 to 2.05 Å. At a charge of +1, with two unpaired electrons and 73% of the atoms' spin on three O, it has 6 O at 1.76 to 1.92 Å, where Te had 6 O at 1.86 to 2.05 Å. At a charge of 0 the defect has the localised hole. It is shared by two O, which close from 2.73 to 2.46 Å and hold 45% of its orbital each.", "At a charge of 0 the defect can capture an electron from the conduction-band bottom, which frees 2.97 eV. The atoms then move, by 3.9 amu^½ Å in mass-weighted distance, and give 1.30 eV to phonons, so the emission peaks at 1.67 eV. Of that relaxation, 0.37 eV is the correction for the cell's size, mostly for the ions' polarisation beyond it. The motion and its forces are only those within the cell. By the forces that set off that motion, the phonons' mean energy is 50 meV, and so the Huang–Rhys factor is 26. That makes the band 0.60 eV wide at half its height in the cold, and 0.69 eV at 300 K. The two states' parabolas cross 0.54 eV up, which is the classical barrier to capture without light. Any error in HSE06's gap passes into these energies. Stiff modes rule the phonons' mean energy, so the Huang–Rhys factor is a lower bound. The electron is taken from its band's edge, though by this method it first traps itself in this crystal, by 0.85 eV, which would lower the zero-phonon line by as much. In our tests in GaN, this method's emission peaks were 0.15 to 0.9 eV too low.", "At a charge of +1, but for the move of the valence-band top to HSE06's, holes are bound hardly more deeply than in the perfect crystal, if at all, and may lie on the host. So that charge isn't counted. By this method a hole also traps itself in the perfect crystal, by 0.62 eV, so no more than the rest of its depth binds it to the defect. Whether a charge more positive than 0 is stable isn't known, since that turns on an energy that this method can't give.", "These numbers aren't settled, and are only for information. With the Fermi level at the valence-band top, the formation energy came out at 2.00 eV at a charge of +1. Counted from the valence-band top, the runs put the level (+1/0) at 0.56 eV.", "O₂ is taken as no richer than at 1000 K and 1 bar, and all else is at 0 K. With the Fermi level less than 0.41 eV below the conduction-band bottom its energy is below zero, so it would form until it had pushed the Fermi level back."]}, "run_times": {"this_property": ["Our DFT code, HSE06 single point with band energies (28 atoms, 32 k-points, bands at 1 k-point): 1.8 min on 16 vCPUs (AMD EPYC).", "Our DFT code, r²SCAN single point with band energies, 2 runs (28 atoms, 50 k-points): 19 s (bands at 4 k-points) and 66 s (bands at 13 k-points) on 4 vCPUs.", "Our DFT code, r²SCAN DFPT Γ-point phonons, permittivity and Born charges with their ground state (28 atoms, 32 k-points, further k-points of its own for the field's response): 91 s on 16 vCPUs (AMD EPYC).", "pydefect, finite-size charge corrections, 16 runs: 2 to 5 s each on 4 vCPUs, summing to 40 s.", "Our DFT code, r²SCAN single point, 5 runs (84 atoms, 1 k-point): from 41 s (charged cell) to 1.7 min (spin-polarised, charged cell) on 4 vCPUs (Intel Xeon), summing to 5.3 min.", "Its runs, timed or not, include those on the perfect crystal, and any on an element, but not those behind its hull of competing phases."]}}